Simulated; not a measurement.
{"formula": "Li2Pd3Ag4", "space_group": "C2/m", "property": "relaxed structure and formation energy", "method": {"name": "r²SCAN", "program": "dft", "known_error": "On alloys and other crystals with few anions or none in our tests, it missed measured formation enthalpies by 0.05 eV per atom and volumes by 1.5% on average."}, "notes": ["A learned potential took the relaxation's first steps, and DFT finished it. No distortion of lower symmetry was looked for, except any that an order of spins or orbitals brings, so the crystal may be unstable against one.", "The hull is built from a list of measured and predicted phases of these elements, in the same method. Most of those were relaxed by a learned potential and then loosely by DFT, which in a few left the potential's cell as it was.", "In our tests the cohesive energies of 22 transition metals missed by 0.4 eV per atom on average, and a compound carries its elements' errors in proportion.", "The states at the Fermi level are averaged over about 0.1 eV.", "A label such as Pd1 counts that element's sites, in the structure's order.", "The formation energy is relative to bcc Li, fcc Pd (ferromagnetic in r²SCAN, unlike the real metal; the moments lower it by about 10 meV per atom) and fcc Ag.", "Our list of phases has no other structure of this formula, so none was compared."], "structure": {"cell": {"a": 8.707, "b": 4.05, "c": 8.333, "beta": 106.83}, "sites": [["Li", "4i", 0.3303, 0, 0.7703], ["Pd", "2a", 0, 0, 0], ["Pd", "4i", 0.334, 0, 0.4474], ["Ag", "4i", 0.0019, 0, 0.3328], ["Ag", "4i", 0.3342, 0, 0.1101]], "relaxed_in": "r²SCAN", "before_relaxation": {"source": "a calculated one from the Alexandria database", "space_group": "C2/m", "cell": {"a": 8.812, "b": 4.073, "c": 8.454, "beta": 107.07}, "sites": [["Li", "4i", 0.3304, 0, 0.7712], ["Pd", "2a", 0, 0, 0], ["Pd", "4i", 0.3342, 0, 0.4484], ["Ag", "4i", 0.0019, 0, 0.3323], ["Ag", "4i", 0.3339, 0, 0.1105]]}}, "values": {"formation_energy_eV_per_atom": -0.2, "energy_above_hull_meV_per_atom": 22, "cohesive_energy_eV_per_atom": 3.19, "band_gap_eV": 0.0, "states_at_fermi_level_per_eV_per_atom": 0.3, "unenhanced_sommerfeld_coefficient_mJ_per_K2_per_mol_of_atoms": 0.71, "density_g_per_cm3": 9.03, "volume_Å3_per_atom": 15.62, "magnetic_order": "none", "dimensions_of_bonding": 3, "is_polar": false, "nearest_neighbours_Å": {"Li–Pd": 2.7, "Li–Ag": 2.77, "Pd–Ag": 2.77}, "neighbours": {"Li": "5 Pd (1 at 2.70, 2 at 2.82 and 2 at 2.88 Å) and 7 Ag (3 at 2.77, 1 at 2.80 and 3 at 2.82 Å) [cuboctahedron]", "Pd1": "8 Ag (2 at 2.77 and 6 at 2.79 Å) and 4 Li at 2.88 Å [cuboctahedron]", "Pd2": "3 Li (1 at 2.70 and 2 at 2.82 Å), 3 Pd (1 at 2.77 and 2 at 2.78 Å) and 6 Ag (1 at 2.77, 1 at 2.81 and 4 at 2.82 Å) [cuboctahedron]", "Ag1": "3 Li at 2.77 Å, 6 Pd (2 at 2.77 and 4 at 2.82 Å) and 3 Ag (1 at 2.80 and 2 at 2.85 Å) [cuboctahedron]", "Ag2": "4 Pd (3 at 2.79 and 1 at 2.81 Å), 4 Li (1 at 2.80 and 3 at 2.82 Å) and 4 Ag (2 at 2.84 and 2 at 2.85 Å) [cuboctahedron]"}, "lowest_mixture_of_other_formulas": [{"formula": "LiPdAg2", "space_group": "P4/mmm", "share_of_atoms": 0.556, "formation_energy_eV_per_atom": -0.222, "structure_is_from": "Alexandria"}, {"formula": "PdAg3", "space_group": "P4/mmm", "share_of_atoms": 0.222, "formation_energy_eV_per_atom": -0.075, "structure_is_by_analogy": true}, {"formula": "Li3Pd5", "space_group": "R-3m", "share_of_atoms": 0.222, "formation_energy_eV_per_atom": -0.371, "structure_is_by_analogy": true}], "energy_above_that_mixture_meV_per_atom": 22}, "notes_on_the_results": {"notes": ["No lower state came from starting with parallel spins.", "Its electrons could fill whole bands, but these overlap the next by at least 1.83 eV."]}, "run_times": {"relaxation_and_ground_state": ["The learned potential PET-MAD, first guess at the structure, which DFT may not use (9 atoms): 17 s on 4 vCPUs (AMD EPYC).", "r²SCAN single point, 2 runs (9 atoms): 17 s (240 k-points, light settings) and 46 s (72 k-points, spin-polarised) on 4 vCPUs (Intel Xeon).", "r²SCAN single point, 3 runs (9 atoms): from 14 s (240 k-points, spin-polarised, light settings) to 20 s (675 k-points) on 16 vCPUs (AMD EPYC), summing to 49 s.", "r²SCAN relaxation (9 atoms, 288 k-points, 6 steps): 30 s on 16 vCPUs (AMD EPYC).", "r²SCAN single point with band energies (9 atoms, 320 k-points, bands at 418 k-points): 15 s on 16 vCPUs (AMD EPYC).", "Together these used 30 vCPU-minutes."]}}